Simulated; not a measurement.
{"formula": "CaZnOS", "space_group": "P6_3mc", "property": "self-trapping of a carrier as a small polaron", "of": {"carrier": "electron"}, "method": {"name": "r²SCAN supercell at one k-point, searched from several distortions in PBEsol, with the carrier's self-interaction avoided by taking its energy from an orbital of the distorted, neutral cell and its forces from a run with a twentieth of it, and corrected for the cell's size", "program": "VASP 6.6.1, with our DFT code for the permittivities, and pydefect 0.10.1 for the correction", "known_error": "In 34 cases in oxides and halides, of which only three were free holes, it agreed with measurement on whether a carrier traps itself."}, "notes": ["A starting distortion around a single atom was calculated for Zn and Ca, and for no other element.", "The remaining notes are on the crystal's structure and ground state.", "The gap in r²SCAN is typically 20 to 30% too narrow, by our tests."], "structure": {"cell": {"a": 3.75, "c": 11.333}, "sites": [["Ca", "2b", "1/3", "2/3", 0], ["Zn", "2a", 0, 0, 0.229], ["O", "2a", 0, 0, 0.0616], ["S", "2b", "1/3", "2/3", 0.3107]], "relaxed_in": "r²SCAN", "starting_structure": "a calculated one from the Materials Project"}, "values": {"trapping_energy_eV": 0.0}, "ground_state": {"method": "r²SCAN", "program": "our DFT code", "energy_above_hull_meV_per_atom": 5, "magnetic_order": "none"}, "notes_on_the_results": {"notes": ["The supercell has 56 atoms, and its images lie 9.9 Å apart. In that cell, at one mean-value k-point, away from Γ, VASP relaxed three starting distortions with PBEsol, in which none bound the electron, and then the likeliest that hadn't stayed localised with r²SCAN. In r²SCAN, at that k-point, the undistorted cell's lowest empty orbital is 44% on S, 31% on Zn, 17% on O and 8% on Ca, counting only what lies within spheres about the atoms, which would miss much of it if it is s-like. The electron's level is the energy of the lowest empty orbital of the distorted, neutral cell.", "A localised electron is only metastable, and costs 0.41 eV more than a free one at the conduction-band bottom. So the trapping energy is given as 0. Its level lies 1.53 eV below that edge, and the distortion costs 1.94 eV.", "24% of its orbital is on one Zn, with 15% on another Zn, 15% on one S and 19% in all on two O nearby. The first Zn's bond to O, of 1.90 Å, hardly changes, and its 3 bonds to S, of 2.35 Å, change by between −0.02 and +0.81 Å. The Zn moves 0.86 Å relative to those neighbours. Of the atoms that hold it, two Zn close from 3.75 to 2.67 Å.", "These energies already include pydefect's correction for the cell's small size, mostly for the ions' polarisation beyond it. It lowers the electron's energy by 0.25 eV and deepens its level by 0.50 eV, but those parts depend on the supercell, and only the totals belong to the crystal. The correction uses a high-frequency permittivity of 4.0 to 4.6 by axis, and a static permittivity of 10.3."]}, "run_times": {"this_property": ["Our DFT code, r²SCAN single point (8 atoms, 72 k-points): 8 s on 4 vCPUs (Intel Xeon Platinum 8223CL).", "Our DFT code, r²SCAN DFPT Γ-point phonons, permittivity and Born charges with their ground state (8 atoms, 72 k-points, further k-points of its own for the field's response): 42 s on 4 vCPUs (AMD EPYC).", "pydefect, finite-size charge corrections, 2 runs: 3 s each on 4 vCPUs."]}}